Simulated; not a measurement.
{"formula": "Fe7Al2", "space_group": "P-3m1", "property": "surface energy and work function", "of": {"face": "(1 0 -1 0)", "termination": "half a plane of Fe, with Fe2Al at 1.18 Å beneath it as cut"}, "method": {"name": "r²SCAN on a slab", "program": "dft", "known_error": "In our r²SCAN tests on four faces of Fe and Ni, work functions were 0.25 to 1.0 eV too low, and Fe's mean surface energy matched measurement; other magnets' are untested."}, "notes": ["The slab was started in the crystal's magnetic order, and no other was tried at the face.", "The surface stress is rough: in our test on one face of a metal, it went from 0.8 to 1.9 N/m with the mesh and the thickness.", "The moments are sizes, for each element's outermost atoms, however deep those lie. Each is within a sphere whose radius is about 0.4 of its atom's shortest bond, so a change in that bond at the face changes the value by that alone.", "The cut leaves half of one plane on each side, and a face that ends in a whole plane can have very different values.", "The cut breaks 36.0 Fe–Fe (2.46 to 2.92 Å) and 32.7 Fe–Al (2.50 to 2.92 Å) bonds per nm², for the two new faces together.", "The slab is bare and stoichiometric. A learned potential (PET-OMat) chose its cut and starting positions, from which r²SCAN relaxed it. A reconstruction may have been missed, and no other thickness was tried.", "The remaining notes are on the crystal's structure and ground state.", "r²SCAN puts the magnetic metals Cr, Fe and Co too low in energy beside many of their compounds, so one that has been made can seem unstable, most of all where that element is among its competing phases.", "r²SCAN can give a metal moments that are too large, or that the real one lacks, and can choose the wrong order."], "values": {"surface_energy_J_per_m2": 2.49, "work_function_eV": 4.26, "tensile_surface_stress_averaged_over_directions_N_per_m": 1.0, "outer_atoms_move_out_from_slab_middle_A": {"Fe": {"least": -0.24, "greatest": -0.07}}, "moment_within_spheres_of_topmost_atoms_μB": {"Fe": 2.88}, "their_moment_within_spheres_in_the_crystal_μB": {"Fe": 2.58}}, "structure": {"cell": {"a": 4.098, "c": 7.458}, "sites": [["Fe", "1a", 0, 0, 0], ["Fe", "2c", 0, 0, 0.3398], ["Fe", "2d", "1/3", "2/3", 0.1058], ["Fe", "2d", "1/3", "2/3", 0.4315], ["Al", "2d", "1/3", "2/3", 0.7704]], "relaxed_in": "r²SCAN", "starting_structure": "a guess, made by putting other elements into another crystal's structure, and relaxing or resizing it with learned potentials", "slab": {"atoms": 54, "thickness_A": 10.6, "surface_cell": {"a": 7.46, "b": 8.2, "gamma": 90.0}}}, "ground_state": {"method": "r²SCAN", "program": "dft", "energy_above_hull_meV_per_atom": 9, "magnetic_order": "ferromagnetic"}, "notes_on_the_results": {"notes": ["Another cut of this face gives 2.49 J/m², as the mean of its two sides."]}, "run_times": {"this_property": ["The learned potential PET-OMat, first guess at the structure, which DFT may not use (9 atoms): 8 s on 4 vCPUs (AMD EPYC).", "The learned potential PET-OMat, screening and relaxations of candidate slabs, 3 runs (at most 96 atoms): from 35 s (1 face) to 2.5 min (14 faces) on 16 vCPUs (AMD EPYC), summing to 4.3 min.", "r²SCAN relaxation in a fixed cell, 5 runs (spin-polarised, cell with vacuum): from 29 s (18 atoms, 81 k-points, 5 steps) to 3.2 min (54 atoms, 25 k-points, 4 steps) on 16 vCPUs (AMD EPYC), summing to 9.3 min.", "r²SCAN single point, 10 runs (spin-polarised): from 15 s (9 atoms, 1,764 k-points) to 4.3 min (54 atoms, 56 k-points, cell with vacuum) on 16 vCPUs (AMD EPYC), summing to 18 min.", "Together these used 8.5 vCPU-hours.", "These runs were for 5 cuts of its faces together."]}}